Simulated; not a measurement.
{"step": "CCHCO* → CHC* + CO*", "face": "Ir(111)", "about": "Part of a network of reactions for the thermal atomic layer deposition of Ir on itself. The slab was cut from the crystal at rev-vdW-DF2's lattice (a = 3.859 Å), and is 11.1 Å thick, with its lowest 67% of atoms held. In rev-vdW-DF2's tests of this slab with Cl, CO and an adatom, a finer k-mesh than the energies' moved an energy of adsorption by up to 0.02 eV (1.0%), a wider cell (where the site was the same) by 0.05 eV (2.3%), and more held layers by 0.06 eV (2.9%), where the percentages are of those energies' mean size.", "method": "Plane-wave PAW DFT in our DFT code. rev-vdW-DF2 made the structures and vibrations, from starts that learned potentials proposed, and r²SCAN+rVV10, optB88-vdW and RPBE are single points on those structures. optB88-vdW is close kin to rev-vdW-DF2, so their agreement shows little, and RPBE has no dispersion, so it binds large fragments too weakly. A star marks what is adsorbed. Each fragment is alone in its cell on a clean face, where a film that grows is crowded and rough. Energies are electronic, with no zero-point energy unless they say so. The slab is Ir96, with its lowest 64 atoms held, in a cell of 1.03 nm² by 27.5 Å, with a dipole correction. Its k-mesh is 2×2 shifted for structures and 3×3 shifted for energies, which are extrapolated from a Gaussian smearing of 0.2 eV. Each energy had a search for lower electronic states. rev-vdW-DF2's also tested for a magnet, and the other methods have spin only where it found one. Wavenumbers are with the slab held still, so by the reduced mass the stretch of a bond to one of its atoms is too low, by up to about half where that atom is much the lighter. Reactants and products are each at their lowest found, and apart, from runs that aren't among those timed here. Atoms count as bonded within 1.22 times the sum of their covalent radii plus 0.1 Å, and hollows of different stacking aren't told apart.", "search": "The learned potential PET-MAD began 18 scans and 40 guesses with the bonds half made, and refined the lowest, which it also tried at 24 other places. Another learned potential climbed from 32 copies of the lowest tops. DFT tried 3 of the lowest paths, and a lower one may exist. Moves between sites and conformers are taken to be faster than the step. One calculator jumped between all these structures, which is the likely cause of any warning on its trajectory's energy.", "known_errors": ["Against 15 barriers of small molecules on Ru, Rh, Ir and NiAl, derived from measurements (three are those of functionals that match molecular beams, one of them RPBE), the mean absolute error was 0.41 eV (46% of the mean size) in rev-vdW-DF2, 0.50 (55%) in r²SCAN+rVV10, 0.35 (39%) in optB88-vdW and 0.16 (18%) in RPBE. On average rev-vdW-DF2 put the 7 from the gas 0.56 eV (77%) too low, the 5 splittings on the surface 0.29 eV (31%) too low and the 3 recombinations 0.28 eV (22%) too high. In rev-vdW-DF2, 29 differences between them of over 0.2 eV (0.87 on average) were 58% off, and 86% had the right sign. So rev-vdW-DF2 missed our pass mark (0.2 eV and 25%, with differences under 50% off and 85% right in sign). RPBE met it. Trends between faces are barely tested. No measured case had a halogen, a precursor or a large ligand, or was on Mo or a silicide.", "A random 162 steps were searched again on PET-MAD alone, about three times as hard and from another seed. In rev-vdW-DF2 its top was over 0.1 eV lower (about 14% of a typical barrier) in 24, and that much higher in 11. Only 10 of the lower ones were converged saddles that lead to the products, and those were at most 0.5 eV lower.", "As a test of the program alone, VASP made r²SCAN+rVV10 single points on the same structures for 1099 steps of smaller fragments without spin. Its barriers differed from our DFT code's by a mean 0.004 eV (0.6% of their mean size), and by at most 0.03."], "outcome": "The top is a saddle that was converged on DFT's forces, with a negative curvature along its mode. DFT relaxations from its two sides gave the structures before and after it. Those could stop at 0.05 eV/Å, so either may be a shelf and no true minimum.", "top_above_the_reactants_eV": {"rev-vdW-DF2": 0.69, "r²SCAN+rVV10": 0.68, "optB88-vdW": 0.67, "RPBE": 0.69, "range": "0.02 eV, 3% of their mean size (0.02 eV without RPBE)"}, "reaction_energy_eV": {"rev-vdW-DF2": -0.43, "r²SCAN+rVV10": -0.61, "optB88-vdW": -0.43, "RPBE": -0.52, "range": "0.18 eV, 36% of their mean size (0.18 eV without RPBE)", "signs": "agree"}, "rates": {"about": "By transition-state theory, at kT/h over the highest in free energy of the top and the two sides, with no tunnelling, diffusion or count of equivalent paths. Where two fragments meet, a constant is per site, and is to be multiplied by both coverages. The adsorbate's atoms vibrate harmonically on a rigid slab, with imaginary modes and those under 50 cm⁻¹ raised to that, which understates the entropy of what is loosely bound.", "°C": [200, 300, 400], "forward": {"rev-vdW-DF2_zero_point_change_to_the_top_eV": -0.09, "rev-vdW-DF2_prefactor_over_the_top_at_300_°C_per_s": "2.4e+13", "log10_rate_constant_per_s": {"rev-vdW-DF2": [6.9, 8.1, 8.9], "r²SCAN+rVV10": [7.0, 8.2, 9.0], "optB88-vdW": [7.1, 8.3, 9.1], "RPBE": [6.9, 8.1, 9.0], "range": [0.2, 0.2, 0.2], "range_without_RPBE": [0.2, 0.2, 0.2]}}, "backward": {"rev-vdW-DF2_zero_point_change_to_the_top_eV": -0.04, "rev-vdW-DF2_prefactor_over_the_top_at_300_°C_per_s": "2.8e+12", "log10_rate_constant_per_s": {"rev-vdW-DF2": [0.9, 2.9, 4.4], "r²SCAN+rVV10": [-1.0, 1.4, 3.0], "optB88-vdW": [1.1, 3.1, 4.5], "RPBE": [0.0, 2.2, 3.7], "range": [2.1, 1.7, 1.5], "range_without_RPBE": [2.1, 1.7, 1.5]}}}, "in_rev-vdW-DF2": {"apart": {"CCHCO*": "C to 3 Ir; C to 1 Ir (×2)", "CHC*": "C to 3 Ir; C to 2 Ir", "CO*": "C to 1 Ir"}, "along_the_path": {"before": {"eV_against_the_top_on_the_structures_mesh": -0.71, "parting_C2–C4_Å": 1.51, "bonded": "C to 3 Ir; C to 1 Ir (×2)"}, "top": {"eV_against_the_top_on_the_structures_mesh": 0.0, "parting_C2–C4_Å": 2.06, "bonded": "C to 3 Ir; C to 1 Ir (×2)"}, "after": {"eV_against_the_top_on_the_structures_mesh": -1.01, "parting_C2–C4_Å": 3.87, "bonded": "C to 3 Ir; C to 2 Ir; C to 1 Ir"}}, "at_the_top": {"bonds_to_the_slab_Å": {"C1–Ir(s)": [2.0, 2.04, 2.14], "C2–Ir(s)": [2.1], "C4–Ir(s)": [1.94]}, "own_bonds_Å": {"C1–C2": 1.38, "C2–H3": 1.09, "C4–O5": 1.17}, "bader_charge_e": -0.52, "bader_charges_e": {"C1": -0.35, "C2": -0.16, "H3": 0.13, "C4": 0.94, "O5": -1.08}, "work_function_eV": {"clean": 5.75, "with_it": 5.63}, "d_band_centre_of_the_bonded_atoms_when_clean_eV": -2.13, "largest_move_of_a_slab_atom_Å": 0.2, "wavenumbers_cm-1": "592i 55 139 295 311 383 420 460 489 509 713 878 1270 1860 3096", "structure_Å": "C1 0.00 0.00 1.30; C2 0.25 1.14 2.03; H3 -0.13 1.54 2.97; C4 2.28 1.52 2.10; O5 2.63 1.57 3.21; Ir(s) 1.34 -0.78 0.04; Ir(s) -0.13 1.74 0.06; Ir(s) -1.49 -0.72 0.11; Ir(s) 2.66 1.66 0.20"}}, "run_times": ["a search for a fragment's poses with the learned potential PET-MAD (101 atoms): 564 s on 16 vCPUs (AMD EPYC).", "a search for a step's saddles with the learned potential PET-MAD (101 atoms): 882 s on 16 vCPUs (AMD EPYC).", "rev-vdW-DF2 search for a saddle and its ends in our DFT code, with the learned potential PET-MAD choosing the steps, 2 runs (101 atoms): 902 to 1,174 s each on 16 vCPUs (AMD EPYC).", "rev-vdW-DF2 relaxation of a slab in our DFT code (96 atoms): 58 s on 16 vCPUs (AMD EPYC).", "rev-vdW-DF2 single point on a slab in our DFT code, with a search for lower electronic states, 3 runs (96 to 101 atoms): 30 to 490 s each on 16 vCPUs (AMD EPYC).", "r²SCAN+rVV10 single point on a slab in our DFT code, with a search for lower electronic states, 2 runs (96 to 101 atoms): 206 to 344 s each on 16 vCPUs (AMD EPYC).", "optB88-vdW single point on a slab in our DFT code, with a search for lower electronic states, 2 runs (96 to 101 atoms): 52 to 91 s each on 16 vCPUs (AMD EPYC).", "RPBE single point on a slab in our DFT code, with a search for lower electronic states, 2 runs (96 to 101 atoms): 39 to 80 s each on 16 vCPUs (AMD EPYC).", "searches for saddles and their ends with a learned potential, and not DFT (101 atoms): 18 s on one shared H100.", "rev-vdW-DF2 force constants of an adsorbate by finite differences in our DFT code (101 atoms): 907 s on 16 vCPUs (AMD EPYC)."]}